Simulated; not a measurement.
{"series": "Core levels after adsorption of AlMe3 on the close-packed faces of bare metals", "what_changes": "the metal", "about": "These values are gathered from the members' own records, and the series may have further members that aren't given here. A pair of members is compared in the methods that have both. The methods disagree on it if two put it in opposite orders, each by more than any stated margin, and it's otherwise too close to tell if one is within that margin. Signs are counted likewise. A percentage is null where the mean size is within the margin. Agreement between methods doesn't show that they're right.", "quantities": [{"quantity": "Al 2p3/2 binding energy from the Fermi level, in eV", "methods_and_checks": ["Plane-wave PAW DFT in VASP 6.6.1, as the difference of total energies with and without a core hole, corrected on a surface for the hole's periodic images. Each functional takes the same structure, which r²SCAN+rVV10 in our DFT code relaxed, mostly from a learned potential's proposal. Each element's binding energies are tied to one measured line, so the functionals' agreement on their size shows little, and it's their changes between members that test them. The runs have a frozen core, and on our test molecules r²SCAN's 2p shifts of Al, Si, P and S were on average 6 to 7% larger than all-electron PySCF's, by up to 0.6 eV, and some metals' were off by as large a share or more. A small shift whose initial- and final-state parts nearly cancel can be off by a larger one. A member with unlike atoms of an element gives the sort that its note names. Unless the quantity names an element, that atom can be of another element from one member to the next, as the one that binds comes first. Outside metals each face has its own zero, its vacuum level, so a change of binding energy between faces includes that of their potentials, and spectra wouldn't show it as it stands. Members can differ in their site and coverage, and their own records have the known errors."], "members": [{"member": "bare Cu(111)", "note": "2p3/2 of Al in AlMe3, bonded to 3 C, and to 3 Cu of the surface; its sort is unchecked against measurements", "r²SCAN": 72.28, "RPBE": 72.34, "PBEsol": 72.27}, {"member": "bare Mo(110)", "note": "2p3/2 of Al in AlMe3, bonded to 3 C, and to 3 Mo of the surface; its sort is unchecked against measurements", "r²SCAN": 72.22, "RPBE": 72.25, "PBEsol": 72.2}, {"member": "bare Ru(0001)", "note": "2p3/2 of Al in AlMe3, bonded to 3 C, and to 3 Ru of the surface; its sort is unchecked against measurements", "r²SCAN": 72.62, "RPBE": 72.63, "PBEsol": 72.55}, {"member": "bare Rh(111)", "note": "2p3/2 of Al in AlMe3, bonded to 3 C, and to 3 Rh of the surface; its sort is unchecked against measurements", "r²SCAN": 72.75, "RPBE": 72.78, "PBEsol": 72.68}, {"member": "bare W(110)", "note": "2p3/2 of Al in AlMe3, bonded to 3 C, and to 3 W of the surface; its sort is unchecked against measurements", "r²SCAN": 72.16, "RPBE": 72.22, "PBEsol": 72.17}], "agreement": {"margin": 0.1, "all methods": {"on_each_member's_sign": {"agree": 5, "disagree": 0}, "on_each_pair's_order": {"agree": 7, "disagree": 0, "too_close_to_tell": 3}}, "RPBE against r²SCAN": {"on_each_member's_sign": {"agree": 5, "disagree": 0}, "on_each_pair's_order": {"agree": 8, "disagree": 0, "too_close_to_tell": 2}, "mean_difference": 0.038, "mean_absolute_difference_as_percent_of_the_mean_size": 0.1, "mean_absolute_difference_in_changes_between_members_as_percent_of_their_mean_size": 8.2}, "PBEsol against r²SCAN": {"on_each_member's_sign": {"agree": 5, "disagree": 0}, "on_each_pair's_order": {"agree": 7, "disagree": 0, "too_close_to_tell": 3}, "mean_difference": -0.032, "mean_absolute_difference_as_percent_of_the_mean_size": 0.0, "mean_absolute_difference_in_changes_between_members_as_percent_of_their_mean_size": 13.9}}}, {"quantity": "shift from free AlMe3's Al bonded to 3 C, in eV", "methods_and_checks": ["Plane-wave PAW DFT in VASP 6.6.1, as the difference of total energies with and without a core hole, corrected on a surface for the hole's periodic images. Each functional takes the same structure, which r²SCAN+rVV10 in our DFT code relaxed, mostly from a learned potential's proposal. Each element's binding energies are tied to one measured line, so the functionals' agreement on their size shows little, and it's their changes between members that test them. The runs have a frozen core, and on our test molecules r²SCAN's 2p shifts of Al, Si, P and S were on average 6 to 7% larger than all-electron PySCF's, by up to 0.6 eV, and some metals' were off by as large a share or more. A small shift whose initial- and final-state parts nearly cancel can be off by a larger one. A member with unlike atoms of an element gives the sort that its note names. Unless the quantity names an element, that atom can be of another element from one member to the next, as the one that binds comes first. Outside metals each face has its own zero, its vacuum level, so a change of binding energy between faces includes that of their potentials, and spectra wouldn't show it as it stands. Members can differ in their site and coverage, and their own records have the known errors."], "members": [{"member": "bare Cu(111)", "note": "2p3/2 of Al in AlMe3, bonded to 3 C, and to 3 Cu of the surface; counted from free AlMe3's Al bonded to 3 C; its sort is unchecked against measurements", "r²SCAN": -2.21, "RPBE": -2.33, "PBEsol": -2.12}, {"member": "bare Mo(110)", "note": "2p3/2 of Al in AlMe3, bonded to 3 C, and to 3 Mo of the surface; counted from free AlMe3's Al bonded to 3 C; its sort is unchecked against measurements", "r²SCAN": -2.49, "RPBE": -2.58, "PBEsol": -2.38}, {"member": "bare Ru(0001)", "note": "2p3/2 of Al in AlMe3, bonded to 3 C, and to 3 Ru of the surface; counted from free AlMe3's Al bonded to 3 C; its sort is unchecked against measurements", "r²SCAN": -1.67, "RPBE": -1.78, "PBEsol": -1.59}, {"member": "bare Rh(111)", "note": "2p3/2 of Al in AlMe3, bonded to 3 C, and to 3 Rh of the surface; counted from free AlMe3's Al bonded to 3 C; its sort is unchecked against measurements", "r²SCAN": -1.45, "RPBE": -1.53, "PBEsol": -1.35}, {"member": "bare W(110)", "note": "2p3/2 of Al in AlMe3, bonded to 3 C, and to 3 W of the surface; counted from free AlMe3's Al bonded to 3 C; its sort is unchecked against measurements", "r²SCAN": -2.26, "RPBE": -2.38, "PBEsol": -2.23}], "agreement": {"margin": 0.1, "all methods": {"on_each_member's_sign": {"agree": 5, "disagree": 0}, "on_each_pair's_order": {"agree": 9, "disagree": 0, "too_close_to_tell": 1}}, "RPBE against r²SCAN": {"on_each_member's_sign": {"agree": 5, "disagree": 0}, "on_each_pair's_order": {"agree": 9, "disagree": 0, "too_close_to_tell": 1}, "mean_difference": -0.104, "mean_absolute_difference_as_percent_of_the_mean_size": 5.2, "mean_absolute_difference_in_changes_between_members_as_percent_of_their_mean_size": 4.1}, "PBEsol against r²SCAN": {"on_each_member's_sign": {"agree": 5, "disagree": 0}, "on_each_pair's_order": {"agree": 9, "disagree": 0, "too_close_to_tell": 1}, "mean_difference": 0.082, "mean_absolute_difference_as_percent_of_the_mean_size": 4.1, "mean_absolute_difference_in_changes_between_members_as_percent_of_their_mean_size": 6.7}}}, {"quantity": "C 1s binding energy from the Fermi level, in eV", "methods_and_checks": ["Plane-wave PAW DFT in VASP 6.6.1, as the difference of total energies with and without a core hole, corrected on a surface for the hole's periodic images. Each functional takes the same structure, which r²SCAN+rVV10 in our DFT code relaxed, mostly from a learned potential's proposal. Each element's binding energies are tied to one measured line, so the functionals' agreement on their size shows little, and it's their changes between members that test them. The runs have a frozen core, and on our test molecules r²SCAN's 2p shifts of Al, Si, P and S were on average 6 to 7% larger than all-electron PySCF's, by up to 0.6 eV, and some metals' were off by as large a share or more. A small shift whose initial- and final-state parts nearly cancel can be off by a larger one. A member with unlike atoms of an element gives the sort that its note names. Unless the quantity names an element, that atom can be of another element from one member to the next, as the one that binds comes first. Outside metals each face has its own zero, its vacuum level, so a change of binding energy between faces includes that of their potentials, and spectra wouldn't show it as it stands. Members can differ in their site and coverage, and their own records have the known errors."], "members": [{"member": "bare Cu(111)", "note": "1s of C in AlMe3, bonded to 3 H and Al, and to Cu of the surface; its sort is unchecked against measurements", "r²SCAN": 283.43, "RPBE": 283.5, "PBEsol": 283.51}, {"member": "bare Mo(110)", "note": "1s of C in AlMe3, bonded to 3 H and Al, and to Mo of the surface; its sort is unchecked against measurements", "r²SCAN": 283.46, "RPBE": 283.51, "PBEsol": 283.53}, {"member": "bare Ru(0001)", "note": "1s of C in AlMe3, bonded to 3 H and Al, and to Ru of the surface; the mean of 2 at 283.45 and 1 at 283.98 in r²SCAN; its sort is unchecked against measurements", "r²SCAN": 283.63, "RPBE": 283.66, "PBEsol": 283.68}, {"member": "bare Rh(111)", "note": "1s of C in AlMe3, bonded to 3 H and Al, and to Rh of the surface; its sort is unchecked against measurements", "r²SCAN": 283.63, "RPBE": 283.68, "PBEsol": 283.68}, {"member": "bare W(110)", "note": "1s of C in AlMe3, bonded to 3 H and Al, and to W of the surface; its sort is unchecked against measurements", "r²SCAN": 283.36, "RPBE": 283.44, "PBEsol": 283.48}], "agreement": {"margin": 0.1, "all methods": {"on_each_member's_sign": {"agree": 5, "disagree": 0}, "on_each_pair's_order": {"agree": 6, "disagree": 0, "too_close_to_tell": 4}}, "RPBE against r²SCAN": {"on_each_member's_sign": {"agree": 5, "disagree": 0}, "on_each_pair's_order": {"agree": 6, "disagree": 0, "too_close_to_tell": 4}, "mean_difference": 0.056, "mean_absolute_difference_as_percent_of_the_mean_size": 0.0, "mean_absolute_difference_in_changes_between_members_as_percent_of_their_mean_size": 16.2}, "PBEsol against r²SCAN": {"on_each_member's_sign": {"agree": 5, "disagree": 0}, "on_each_pair's_order": {"agree": 6, "disagree": 0, "too_close_to_tell": 4}, "mean_difference": 0.074, "mean_absolute_difference_as_percent_of_the_mean_size": 0.0, "mean_absolute_difference_in_changes_between_members_as_percent_of_their_mean_size": 23.0}}}, {"quantity": "shift from free AlMe3's C bonded to 3 H and Al, in eV", "methods_and_checks": ["Plane-wave PAW DFT in VASP 6.6.1, as the difference of total energies with and without a core hole, corrected on a surface for the hole's periodic images. Each functional takes the same structure, which r²SCAN+rVV10 in our DFT code relaxed, mostly from a learned potential's proposal. Each element's binding energies are tied to one measured line, so the functionals' agreement on their size shows little, and it's their changes between members that test them. The runs have a frozen core, and on our test molecules r²SCAN's 2p shifts of Al, Si, P and S were on average 6 to 7% larger than all-electron PySCF's, by up to 0.6 eV, and some metals' were off by as large a share or more. A small shift whose initial- and final-state parts nearly cancel can be off by a larger one. A member with unlike atoms of an element gives the sort that its note names. Unless the quantity names an element, that atom can be of another element from one member to the next, as the one that binds comes first. Outside metals each face has its own zero, its vacuum level, so a change of binding energy between faces includes that of their potentials, and spectra wouldn't show it as it stands. Members can differ in their site and coverage, and their own records have the known errors."], "members": [{"member": "bare Cu(111)", "note": "1s of C in AlMe3, bonded to 3 H and Al, and to Cu of the surface; counted from free AlMe3's C bonded to 3 H and Al; its sort is unchecked against measurements", "r²SCAN": -1.17, "RPBE": -1.33, "PBEsol": -1.11}, {"member": "bare Mo(110)", "note": "1s of C in AlMe3, bonded to 3 H and Al, and to Mo of the surface; counted from free AlMe3's C bonded to 3 H and Al; its sort is unchecked against measurements", "r²SCAN": -1.36, "RPBE": -1.49, "PBEsol": -1.27}, {"member": "bare Ru(0001)", "note": "1s of C in AlMe3, bonded to 3 H and Al, and to Ru of the surface; the mean of 2 at -0.96 and 1 at -0.42 in r²SCAN; counted from free AlMe3's C bonded to 3 H and Al; its sort is unchecked against measurements", "r²SCAN": -0.78, "RPBE": -0.91, "PBEsol": -0.69}, {"member": "bare Rh(111)", "note": "1s of C in AlMe3, bonded to 3 H and Al, and to Rh of the surface; counted from free AlMe3's C bonded to 3 H and Al; its sort is unchecked against measurements", "r²SCAN": -0.68, "RPBE": -0.79, "PBEsol": -0.58}, {"member": "bare W(110)", "note": "1s of C in AlMe3, bonded to 3 H and Al, and to W of the surface; counted from free AlMe3's C bonded to 3 H and Al; its sort is unchecked against measurements", "r²SCAN": -1.18, "RPBE": -1.32, "PBEsol": -1.15}], "agreement": {"margin": 0.1, "all methods": {"on_each_member's_sign": {"agree": 5, "disagree": 0}, "on_each_pair's_order": {"agree": 8, "disagree": 0, "too_close_to_tell": 2}}, "RPBE against r²SCAN": {"on_each_member's_sign": {"agree": 5, "disagree": 0}, "on_each_pair's_order": {"agree": 8, "disagree": 0, "too_close_to_tell": 2}, "mean_difference": -0.134, "mean_absolute_difference_as_percent_of_the_mean_size": 13.0, "mean_absolute_difference_in_changes_between_members_as_percent_of_their_mean_size": 6.3}, "PBEsol against r²SCAN": {"on_each_member's_sign": {"agree": 5, "disagree": 0}, "on_each_pair's_order": {"agree": 8, "disagree": 0, "too_close_to_tell": 2}, "mean_difference": 0.074, "mean_absolute_difference_as_percent_of_the_mean_size": 7.2, "mean_absolute_difference_in_changes_between_members_as_percent_of_their_mean_size": 9.7}}}, {"quantity": "shift from the substrate's own line, of a surface atom that the species has changed, in eV", "methods_and_checks": ["Plane-wave PAW DFT in VASP 6.6.1, as the difference of total energies with and without a core hole, corrected on a surface for the hole's periodic images. Each functional takes the same structure, which r²SCAN+rVV10 in our DFT code relaxed, mostly from a learned potential's proposal. Each element's binding energies are tied to one measured line, so the functionals' agreement on their size shows little, and it's their changes between members that test them. The runs have a frozen core, and on our test molecules r²SCAN's 2p shifts of Al, Si, P and S were on average 6 to 7% larger than all-electron PySCF's, by up to 0.6 eV, and some metals' were off by as large a share or more. A small shift whose initial- and final-state parts nearly cancel can be off by a larger one. A member with unlike atoms of an element gives the sort that its note names. Unless the quantity names an element, that atom can be of another element from one member to the next, as the one that binds comes first. Outside metals each face has its own zero, its vacuum level, so a change of binding energy between faces includes that of their potentials, and spectra wouldn't show it as it stands. Members can differ in their site and coverage, and their own records have the known errors."], "members": [{"member": "bare Cu(111)", "note": "2p3/2 of surface Cu bonded to 9 Cu, and to C and Al of the species; its sort is unchecked against measurements", "r²SCAN": -0.02, "RPBE": -0.02, "PBEsol": -0.01}, {"member": "bare Mo(110)", "note": "3d5/2 of surface Mo bonded to 10 Mo, and to C and Al of the species; its sort is unchecked against measurements", "r²SCAN": -0.14, "RPBE": -0.16, "PBEsol": -0.15}, {"member": "bare Ru(0001)", "note": "3d5/2 of surface Ru bonded to 9 Ru, and to Al and C of the species; its sort is unchecked against measurements", "r²SCAN": -0.3, "RPBE": -0.29, "PBEsol": -0.27}, {"member": "bare Rh(111)", "note": "3d5/2 of surface Rh bonded to 9 Rh, and to C and Al of the species; its sort is unchecked against measurements", "r²SCAN": -0.01, "RPBE": -0.06, "PBEsol": -0.09}, {"member": "bare W(110)", "note": "4f7/2 of surface W bonded to H and 10 W, and to C and Al of the species; its sort is unchecked against measurements", "r²SCAN": -0.12, "RPBE": -0.12, "PBEsol": -0.11}], "agreement": {"margin": 0.1, "all methods": {"on_each_member's_sign": {"agree": 3, "disagree": 0, "too_close_to_tell": 2}, "on_each_pair's_order": {"agree": 5, "disagree": 0, "too_close_to_tell": 5}}, "RPBE against r²SCAN": {"on_each_member's_sign": {"agree": 3, "disagree": 0, "too_close_to_tell": 2}, "on_each_pair's_order": {"agree": 5, "disagree": 0, "too_close_to_tell": 5}, "mean_difference": -0.012, "mean_absolute_difference_as_percent_of_the_mean_size": 13.6, "mean_absolute_difference_in_changes_between_members_as_percent_of_their_mean_size": 20.0}, "PBEsol against r²SCAN": {"on_each_member's_sign": {"agree": 3, "disagree": 0, "too_close_to_tell": 2}, "on_each_pair's_order": {"agree": 5, "disagree": 0, "too_close_to_tell": 5}, "mean_difference": -0.008, "mean_absolute_difference_as_percent_of_the_mean_size": 23.7, "mean_absolute_difference_in_changes_between_members_as_percent_of_their_mean_size": 34.3}}}]}